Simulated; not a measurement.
{"formula": "Na2CaUSe4", "space_group": "P2/m", "property": "refractive index and optical absorption", "method": {"name": "r²SCAN+rVV10 by independent particles, moved to HSE06's gap, without excitons, local fields, phonons or spin–orbit coupling", "program": "dft", "known_error": "We have no test on magnets, and in our tests on 54 other crystals with direct gaps over 1.2 eV, it missed the refractive index measured below the gap by 3% on average."}, "notes": ["Spin–orbit coupling, which is left out, splits a partly filled f shell, and may change the gap and this spectrum markedly.", "The onsets share the error of HSE06's gap. We have no test on such magnets, and in our tests on four magnetic dioxides of actinides HSE06 missed the measured gap by 0.3 eV on average.", "The remaining notes are on the crystal's structure and ground state.", "A partly filled 5f shell has several states in r²SCAN, and a calculation can end in one that is up to 0.1 eV per atom above the lowest, with another gap and another ranking of the magnetic orders.", "The ground state's moments on uranium are the spins alone, without the orbital moments that spin–orbit coupling brings. The real moments on uranium, and their order, may be quite different, or they may vanish.", "r²SCAN puts the filled 5f levels of uranium too high and the empty ones too low, so the real gap may be much wider than r²SCAN's.", "r²SCAN+rVV10 can choose the wrong magnetic order, or give one to a crystal that really has none."], "caution": "Some of these results are doubtful; see the notes after them.", "structure": {"cell": {"a": 7.202, "b": 4.208, "c": 7.219, "beta": 109.15}, "sites": [["Na", "1a", 0, 0, 0], ["Na", "1e", 0.5, 0.5, 0], ["Ca", "1f", 0, 0.5, 0.5], ["U", "1g", 0.5, 0, 0.5], ["Se", "2m", 0.2575, 0, 0.7328], ["Se", "2n", 0.2621, 0.5, 0.2646]], "relaxed_in": "r²SCAN+rVV10", "starting_structure": "a calculated one from the Alexandria database"}, "values": {"refractive_index_at_long_wavelengths": 2.22, "electronic_permittivity": 4.94, "refractive_index_at_589_nm": 2.34, "refractive_index_at_589_nm_by_polarisation": {"at 34° from c": 2.19, "at 15° from a": 2.39, "along b": 2.42}, "birefringence_at_long_wavelengths": 0.161, "birefringence_at_589_nm": 0.235, "abbe_number": null, "onset_of_direct_absorption_at_1_per_μm_eV": 2.69, "onset_above_band_gap_eV": 0.45, "onset_of_direct_absorption_at_10_per_μm_eV": 3.27, "direct_absorption_at_589_nm_per_μm": 0, "efficiency_of_an_ideal_solar_cell_0.5_μm_thick_by_direct_absorption_percent": 7.3}, "ground_state": {"method": "r²SCAN+rVV10", "program": "dft", "energy_above_hull_meV_per_atom": 11, "magnetic_order": "antiferromagnetic", "kind_of_order_is_decided_in_this_method": false}, "notes_on_the_results": {"notes": ["Every transition is moved up by 1.81 eV, which makes the least direct gap 2.53 eV, as in HSE06. The band gap in HSE06 is 2.24 eV, and without phonons nothing is absorbed between the two.", "The transition across r²SCAN+rVV10's least direct gap is forbidden or nearly so: its Kane energy 2|p|²/m is under 0.01 eV. The first transition at that point whose mean Kane energy is 1 eV or more lies 2.97 eV higher.", "Some polarisation reaches 1 per μm at 2.66 eV, and at 3.64 eV all of them do, a spread of 0.98 eV. The first polarisation lies at 3° from a and the last along c, 66° apart. In between, the strongest absorption falls back to 0.46 per μm, at 3.18 eV.", "Up to 10 eV, the mean ε₂, smoothed by 0.1 eV, has peaks of 2.3 at 3.4 eV, 5.7 at 6.5 eV and 7.7 at 9.0 eV.", "The mean index rises by 0.1333 from 656 to 486 nm, for an Abbe number of 10.0, which doesn't count, since the crystal absorbs at or near those wavelengths.", "Sunlight (AM1.5G) offers 10.0 mA/cm² above the band gap of 2.24 eV, of which a film 500 nm thick on a mirror, with no reflection at its front, absorbs 4.1 by direct transitions. With only the radiative loss of a perfect absorber with that gap, a film's efficiency would be 7.3%. That is as uncertain as the absorption near the edge.", "The shift exceeds the gap that it corrects, so the strength of the absorption near the edge is uncertain. Where that absorption is strong, the index is uncertain too, even at long wavelengths. In a magnet one shift for all transitions is crude, and those within an ion's own shell, which colour many such crystals, are missing. With uranium, spin–orbit coupling could lower the edge by anything from almost nothing to about 1.2 eV, and no value from this spectrum is corrected for that. If p, d or f levels of uranium form a band edge, spin–orbit coupling mixes them, which can brighten a weak or forbidden transition, though not one that parity forbids, and can shrink the spread between polarisations. r²SCAN+rVV10 misplaces the f levels of uranium, so the transitions from or to them are unreliable.", "The remaining notes are on the crystal's structure and ground state.", "The magnetic order is undecided, since the lowest states are too close to rank with confidence."]}, "run_times": {"this_property": ["HSE06 single point with band energies, 2 runs (16 atoms, 18 k-points, bands at 7 k-points, spin-polarised): 8.2 to 29 min each on 16 vCPUs.", "PBEsol+U single point, 2 runs (16 atoms, 6 k-points, spin-polarised): 25 s to 2.4 min each on 4 vCPUs (Intel Xeon).", "PBEsol+U search for the lowest filling of the orbitals (16 atoms, 6 k-points, spin-polarised, light settings): 8.9 min on 4 vCPUs (Intel Xeon).", "r²SCAN+rVV10 single point with independent-particle optics, 2 runs (16 atoms, 100 k-points, spin-polarised): 6.2 min (1 k-point for the optics, 59 empty bands) and 61 min (109 empty bands, k·p interpolation between the k-points) on 16 vCPUs (Intel Xeon).", "Together these used 28 vCPU-hours."]}}